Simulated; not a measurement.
{"formula": "Th2CH2", "space_group": "P-3m1", "property": "Bader charges", "method": {"name": "r²SCAN, with Bader's analysis of the density", "program": "our DFT code", "known_error": "In our tests on over 100 crystals, our DFT code's and VASP's mean charges of an element differed by 0.01 e in the median, and by about 0.3 e at most, in perchlorates, where our DFT code's match a calculation with all the electrons."}, "notes": ["A Bader charge is not an oxidation state: in a salt it's usually smaller, and in an alloy it also counts how the atoms share the space.", "Our own script averages the atoms' charges, and gives any maximum of the density on a bond between two like atoms of a non-metal or metalloid to those atoms.", "Electrons between the atoms, as in an electride, count as an atom's unless the density has a maximum there.", "The values leave out spin–orbit coupling."], "structure": {"cell": {"a": 3.814, "c": 6.313}, "sites": [["Th", "2d", "1/3", "2/3", 0.2314], ["C", "1a", 0, 0, 0], ["H", "2d", "1/3", "2/3", 0.6174]], "relaxed_in": "r²SCAN", "starting_structure": "a calculated one from the Alexandria database"}, "values": {"mean_charges_e": {"Th": 1.85, "C": -2.16, "H": -0.77}, "mean_basin_volumes_Å3": {"Th": 22.8, "C": 17.3, "H": 8.3}}, "ground_state": {"method": "r²SCAN", "program": "our DFT code", "energy_above_hull_meV_per_atom": 0, "magnetic_order": "none"}, "run_times": {"this_property": ["Our DFT code, r²SCAN single point with Bader charges (5 atoms, 1,352 k-points): 5 s on 4 vCPUs (AMD EPYC)."]}}